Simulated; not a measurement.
{"formula": "Sr2AlO4", "space_group": "I4/mmm", "property": "magnetic ground state among collinear orders", "method": {"name": "r²SCAN", "program": "dft", "known_error": "On oxides and halides that come out as metals without a U in our tests, it told rightly whether a magnet has a net moment or is an antiferromagnet in 25 of 44, and gave moments to 32 of 38 that have no magnetic order. Its competing phases and elements may have used one too. Put on one zero, their energies agreed within 0.13 meV per atom in nine of ten, but about one magnetic run in fifty ended in another state."}, "notes": ["The moments are spins alone, and a site's is that within a sphere whose radius is about 0.4 of its atom's shortest bond.", "A label such as O1 counts that element's sites, in the structure's order.", "Without a U, r²SCAN can turn an insulating oxide or halide with moments into a metal.", "r²SCAN can give a metal moments that are too large, or that the real one lacks, and can choose the wrong order."], "caution": "Some of these results are doubtful; see the notes after them.", "values": {"magnetic_order": "ferromagnetic", "kind_of_order_is_decided_in_this_method": true, "net_moment_μB_per_formula_unit": 1.0, "magnetisation_T": 0.13, "site_moments_μB": {"O1": 0.23, "O2": 0.23}, "spin_polarisation_at_fermi_level_percent": -99, "whole_band_gap_of_the_insulating_spin_eV": 5.17, "list_of_orders": [{"order": "parallel spins", "energy_meV_per_magnetic_atom": 0}, {"order": "spins opposed in none of the O1–O1 pairs at 2.69 Å, all of the O2–O2 pairs at 3.58 Å and all of the O1–O1 pairs at 6.22 Å", "energy_meV_per_magnetic_atom": 9.6}, {"order": "spins opposed in all of the O1–O1 pairs at 2.69 Å and none at 6.22 Å (0.2 μB on only half of the O)", "energy_meV_per_magnetic_atom": 12.1}]}, "structure": {"cell": {"a": 3.804, "c": 12.439}, "sites": [["Sr", "4e", 0, 0, 0.3574], ["Al", "2a", 0, 0, 0], ["O", "4c", 0, 0.5, 0], ["O", "4e", 0, 0, 0.1548]], "relaxed_in": "r²SCAN", "starting_structure": "a calculated one from the Alexandria database"}, "ground_state": {"method": "r²SCAN", "program": "dft", "energy_above_hull_meV_per_atom": 60}, "notes_on_the_results": {"notes": ["By their coarse meshes of k-points, the list's energies can be several meV off.", "The polarisation is averaged over about 0.1 eV, and is negative since it favours the minority spin.", "This is the lowest state found from 12 collinear starts. The list's distances and energies, per O, are from rougher runs with fewer k-points, on the structure relaxed from parallel spins. With the full k-points, and relaxed only where that promised a gain, the best other state lies 9.7 meV per O higher. The list leaves out further states, from +19.3 up.", "It is a half-metal, with its gap in the majority spin."]}}